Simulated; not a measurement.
{"formula": "LiNbO2", "space_group": "P6_3/mmc", "property": "surface energy and band edges", "of": {"face": "(1 0 -1 0)", "termination": "Nb (out of NbO2), with 2 O (out of NbO2) at 0.84 Å and 2 Li at 1.68 Å beneath it as cut"}, "method": {"name": "r²SCAN on a slab, with HSE06 for the band edges that are marked so", "program": "dft", "known_error": "In our tests on ten faces, ionisation energies were on average 0.4 eV off in HSE06 and 0.8 in r²SCAN, and up to 1.1 and 1.7 too low (MgO), and seven faces' affinities 0.3 and 0.4 eV off on average, and up to 0.9 and 1.2; the surface energy is untested."}, "notes": ["The band edges are the crystal's own, and leave out the face's states in the gap.", "The cut isn't flat, but goes round some atoms.", "The cut breaks 13.2 Li–O (2.11 Å), 13.2 Nb–Nb (2.90 Å) and 13.2 Nb–O (2.14 Å) bonds per nm², for the two new faces together.", "The slab is bare and stoichiometric. A learned potential (PET-OMat) chose its cut and starting positions, from which r²SCAN relaxed it, with its middle held. A reconstruction may have been missed.", "The remaining notes are on the crystal's structure and ground state.", "The gap in r²SCAN is typically 20 to 30% too narrow, by our tests."], "values": {"surface_energy_J_per_m2": 1.87, "ionisation_energy_eV": 3.54, "electron_affinity_eV": 1.7, "ionisation_energy_hse06_eV": 3.76, "electron_affinity_hse06_eV": 1.35, "gap_at_face_eV": 0.21, "filled_surface_states_above_valence_top_eV": 0.33, "empty_surface_states_below_conduction_bottom_eV": 1.31, "tensile_surface_stress_averaged_over_directions_N_per_m": 2.4, "outer_atoms_move_out_from_slab_middle_A": {"Nb": -0.11}}, "structure": {"cell": {"a": 2.903, "c": 10.436}, "sites": [["Li", "2a", 0, 0, 0], ["Nb", "2c", "1/3", "2/3", 0.25], ["O", "4f", "1/3", "2/3", 0.6232]], "relaxed_in": "r²SCAN", "starting_structure": "a measured one from the Crystallography Open Database", "slab": {"atoms": 56, "thickness_A": 17.6, "surface_cell": {"a": 2.9, "b": 10.44, "gamma": 90.0}}}, "ground_state": {"method": "r²SCAN", "program": "dft", "energy_above_hull_meV_per_atom": 0, "magnetic_order": "none"}, "run_times": {"this_property": ["The learned potential PET-OMat, first guess at the structure, which DFT may not use (8 atoms): 10 s on 4 vCPUs (AMD EPYC).", "The learned potential PET-OMat, screening and relaxations of candidate slabs, 3 runs (at most 128 atoms): from 46 s (1 face) to 3.2 min (14 faces) on 16 vCPUs (Intel Xeon), summing to 5.1 min.", "r²SCAN relaxation in a fixed cell, 9 runs (cell with vacuum): from 31 s (48 atoms, 40 k-points, 2 steps) to 22 min (64 atoms, 52 k-points, 6 steps) on 16 vCPUs, summing to 56 min.", "r²SCAN single point, 11 runs (cell with vacuum): from 22 s (32 atoms, 60 k-points) to 11 min (64 atoms, 95 k-points) on 16 vCPUs, summing to 29 min.", "r²SCAN single point, 8 runs: from 6 s (8 atoms, 140 k-points) to 97 s (40 atoms, 14 k-points, cell with vacuum) on 4 vCPUs, summing to 5.8 min.", "r²SCAN single point with band energies, 3 runs (cell with vacuum): from 2.1 min (56 atoms, 30 k-points, bands at 27 k-points) to 7.4 min (128 atoms, 15 k-points, bands at 22 k-points) on 16 vCPUs, summing to 12 min.", "r²SCAN single point with band energies, 2 runs (8 atoms, bands at 1 k-point): 3 s (98 k-points) and 4 s (192 k-points) on 4 vCPUs (AMD EPYC).", "HSE06 single point with band energies (8 atoms, 192 k-points, bands at 2 k-points): 14 s on 16 vCPUs (AMD EPYC).", "HSE06 single point, 4 runs (cell with vacuum): from 4.0 min (32 atoms, 24 k-points) to 66 min (80 atoms, 6 k-points) on 16 vCPUs, summing to 88 min.", "Together these used 51 vCPU-hours.", "These runs were for 4 cuts of its faces together."]}}